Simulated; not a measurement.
{"formula": "RbSr2Nb3O10", "space_group": "P4/mmm", "property": "band gap", "method": {"name": "HSE06, without phonons or spin–orbit coupling, but for the values that name the coupling", "program": "dft", "known_error": "In our tests on 25 oxides of early transition metals to which it gave 2 to 4 eV, HSE06 missed the measured gap, mostly an edge of absorption, by 0.4 eV on average, and was usually too wide."}, "values": {"band_gap_eV": 2.91, "gap_type": "indirect", "valence_top_at": "A", "conduction_bottom_at": "Z", "least_direct_gap_eV": 3.35, "least_direct_gap_at": "Γ", "band_gap_with_spin_orbit_eV": 2.91}, "structure": {"cell": {"a": 3.933, "c": 15.24}, "sites": [["Rb", "1a", 0, 0, 0], ["Sr", "2g", 0, 0, 0.3542], ["Nb", "1d", 0.5, 0.5, 0.5], ["Nb", "2h", 0.5, 0.5, 0.2134], ["O", "2e", 0, 0.5, 0.5], ["O", "2h", 0.5, 0.5, 0.0979], ["O", "2h", 0.5, 0.5, 0.372], ["O", "4i", 0, 0.5, 0.2406]], "relaxed_in": "r²SCAN", "starting_structure": "a measured one from the Crystallography Open Database"}, "ground_state": {"method": "r²SCAN", "program": "dft", "energy_above_hull_meV_per_atom": 0, "band_gap_eV": 1.99, "magnetic_order": "none"}, "notes_on_the_results": {"notes": ["Spin–orbit coupling doesn't change the gap in r²SCAN on this structure, and so is taken not to change HSE06's."]}, "run_times": {"this_property": ["HSE06 single point with band energies (16 atoms, 36 k-points, bands at 3 k-points): 36 s on 16 vCPUs (AMD EPYC).", "r²SCAN+SOC single point with band energies (16 atoms, 36 k-points, with a search for the band edges): 1.9 min on 16 vCPUs (AMD EPYC).", "Together these used 40 vCPU-minutes.", "Of these, the runs added for a study of the band edges with spin–orbit coupling used 31 vCPU-minutes."]}}